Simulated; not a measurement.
{"formula": "NaMnFe2(PO4)3", "space_group": "C2/c", "property": "electronic permittivity and Born charges", "method": {"name": "HSE06 perturbation theory, with the ions held, on the structure from r²SCAN+U (U = 1.7 eV on Mn and 2.5 eV on Fe), in its magnetic order and averaged over that order's domains", "program": "dft", "known_error": "In our tests of HSE06 on 15 magnetic insulators, beside four in which it gave no value or didn't finish, the electronic permittivity was typically 6% from the measured one, and no crystal's mean error was much over 10%, except in two compounds of Eu, whose values were 20 and 51% too high."}, "notes": ["The indices and the reflectance, at normal incidence, hold well below the gap and above the vibrations, and the polarisability is by Clausius and Mossotti's relation. A single permittivity is a mean over directions, and the single index and the reflectance follow from the mean electronic permittivity. The principal indices are listed lowest first, and the birefringence is their spread.", "Tensors have x along a and y in the plane of a and b, and a Born tensor is that of the atom at its site's listed position, with a row for each direction of the field. An element's sites are numbered in the structure's order.", "The structure's stability wasn't tested in HSE06.", "The remaining notes are on the crystal's structure and ground state.", "In our tests on oxides, the gap in r²SCAN with a U missed measured ones by 0.5 eV on average, and was about as often too wide as too narrow.", "r²SCAN+U can choose the wrong magnetic order, or give one to a crystal that really has none."], "values": {"electronic_permittivity": 3.26, "refractive_index": 1.81, "principal_refractive_indices": [1.767, 1.812, 1.84], "birefringence": 0.073, "reflectance_below_the_gap": 0.083, "electronic_polarisability_Å3_per_formula_unit": 22.6, "electronic_permittivity_tensor": [[3.24, 0, -0.07], [0, 3.38, 0], [-0.07, 0, 3.17]], "born_charges_e": [{"site": "Na", "mean": 1.14, "tensor": [[1.1, -0.01, 0.01], [-0.03, 1.24, -0.04], [0.02, -0.01, 1.09]]}, {"site": "Mn", "mean": 2.52, "tensor": [[3.05, 0, -0.02], [0, 2.17, 0], [-0.03, 0, 2.33]]}, {"site": "Fe", "mean": 3.76, "tensor": [[3.67, 0.43, -0.17], [-0.29, 4.0, 0.13], [-0.24, 0.26, 3.6]]}, {"site": "P1", "mean": 3.97, "tensor": [[4.38, 0, 0.89], [0, 3.38, 0], [0.42, 0, 4.14]]}, {"site": "P2", "mean": 4.07, "tensor": [[3.12, 0.33, -0.53], [-0.61, 4.79, -0.32], [-0.16, -0.04, 4.32]]}, {"site": "O1", "mean": -1.93, "tensor": [[-1.92, -0.54, -0.49], [-0.35, -1.43, -0.64], [-0.2, -0.7, -2.45]]}, {"site": "O2", "mean": -1.89, "tensor": [[-2.89, 0.62, -0.39], [0.53, -1.44, 0.04], [-0.48, 0.06, -1.34]]}, {"site": "O3", "mean": -1.69, "tensor": [[-2.16, 0.09, -0.18], [0.38, -1.59, 0.09], [-0.22, 0.07, -1.34]]}, {"site": "O4", "mean": -2.02, "tensor": [[-1.53, -0.27, 0.39], [-0.18, -1.6, -0.54], [0.22, -0.62, -2.93]]}, {"site": "O5", "mean": -2.01, "tensor": [[-1.01, -0.23, 0.09], [-0.42, -3.94, -0.11], [0.05, 0.06, -1.08]]}, {"site": "O6", "mean": -2.1, "tensor": [[-1.55, -0.44, 0.85], [-0.15, -2.18, 0.63], [0.82, 0.52, -2.56]]}]}, "measured": ["Measured: refractive index 1.802 (alluaudite, at 589 nm, middle principal value, natural sample, Fe/Mn = 2.29).", "Measured: refractive index 1.782 (alluaudite, at 589 nm, least principal value, natural sample, Fe/Mn = 2.29)."], "structure": {"cell": {"a": 12.009, "b": 12.541, "c": 6.404, "beta": 114.04}, "sites": [["Na", "4a", 0, 0, 0], ["Mn", "4e", 0, 0.2402, 0.25], ["Fe", "8f", 0.2186, 0.3484, 0.1262], ["P", "4e", 0, 0.7848, 0.25], ["P", "8f", 0.2442, 0.391, 0.6305], ["O", "8f", 0.0469, 0.2852, 0.9674], ["O", "8f", 0.1004, 0.1403, 0.7442], ["O", "8f", 0.1203, 0.1035, 0.3151], ["O", "8f", 0.1732, 0.3356, 0.3965], ["O", "8f", 0.1913, 0.4977, 0.1247], ["O", "8f", 0.2255, 0.322, 0.8168]], "relaxed_in": "r²SCAN+U (U = 1.7 eV on Mn and 2.5 eV on Fe)", "starting_structure": "a calculated one from the Open Quantum Materials Database"}, "ground_state": {"method": "r²SCAN+U", "program": "dft", "energy_above_hull_meV_per_atom": 0, "magnetic_order": "antiferromagnetic"}, "run_times": {"this_property": ["HSE06 single point (76 atoms, 6 k-points, spin-polarised): 2.5 min on 16 vCPUs (Intel Xeon).", "HSE06 DFPT permittivity and Born charges with their ground state (76 atoms, 6 k-points, further k-points of its own for the field's response, spin-polarised): 19 min on 32 vCPUs (Intel Xeon).", "Together these used 11 vCPU-hours."]}}